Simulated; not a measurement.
{"series": "A molecule breaks one of a surface atom's bonds (the etchant: HCl; the proton's relay: none; the surface: Ge(110), with one F on each top Ge atom; the site: 1; the atom's end groups at first: F; the kind of bond: one to the solid; the earlier steps' gas: F₂)", "what_changes": "the number of earlier steps on that atom", "about": "These values are gathered from the members' own records, and the series may have further members that aren't given here. A pair of members is compared in the methods that have both. The methods disagree on it if two put it in opposite orders, each by more than any stated margin, and it's otherwise too close to tell if one is within that margin. Signs are counted likewise. A percentage is null where the mean size is within the margin. Agreement between methods doesn't show that they're right.", "quantities": [{"quantity": "the barrier from the lowest earlier minimum on the surface to the saddle, in eV", "methods_and_checks": [{"for": ["0, (*Ge)(*GeF)₂GeF, bond to *GeF (a chain bond)", "1, (*Ge)(*GeF)GeF₂, bond to *GeF (a chain bond)"], "about": "Plane-wave PAW DFT on slabs in VASP 6.6.1, with no zero-point terms. A learned potential proposed the structures, r²SCAN+rVV10 converged them, and any other method is a single point on those. Where 17 saddles from the same search were set against experiments, mostly for small molecules on silicon and metals, r²SCAN+rVV10's energy from the gas was off by 0.38 eV on average (70% of their mean size), and too low in 16. Against seven measured activation energies of eliminations from silanes, halodisilanes and germanes in the gas, r²SCAN+rVV10 with zero-point terms was off by 0.18 eV on average (8%), and missed our mark on the changes between like reactions (0.28 eV off, or about 100% of their mean size). On those molecules ωB97M-V (7%) and CCSD(T) (5%) met our marks. The highest step of one atom's removal didn't predict the measured activation energies of eight whole etches of Si and SiO₂, and missed our mark. Three of those, all by halogens or their atoms, had a stage for which no path to a stable product was found, and the other five were off by 0.8 eV on average (about 80%). These checks, and any counts of repeated searches, are from calculations in our DFT code, another code. The quickest 26 of 28 steps that were searched afresh in both codes had the same sort of outcome, though in one a search found only a part of the path. Their r²SCAN+rVV10 barriers and other energies differed by a mean 0.018 eV (under 2%), and by at most 0.05 eV but for two reaction energies (0.13 and 0.28 eV), whose searches probably found different products. The other 2 weren't compared. RPBE has no dispersion term, so can put a state that dispersion binds, as it does a large adsorbed molecule, far too high. The methods' agreement is therefore also counted without it. A value “on a cluster” is a hybrid's on the slab, corrected to the named method on a cluster that is cut from it, and so isn't independent of that hybrid's."}, {"for": ["2, (*Ge)GeF₃, bond to *Ge (a back bond)"], "about": "Plane-wave PAW DFT on slabs in VASP 6.6.1, with no zero-point terms. A learned potential proposed the structures, r²SCAN+rVV10 converged them, and any other method is a single point on those. Where 17 saddles from the same search were set against experiments, mostly for small molecules on silicon and metals, r²SCAN+rVV10's energy from the gas was off by 0.38 eV on average (70% of their mean size), and too low in 16. Against seven measured activation energies of eliminations from silanes, halodisilanes and germanes in the gas, r²SCAN+rVV10 with zero-point terms was off by 0.18 eV on average (8%), and missed our mark on the changes between like reactions (0.28 eV off, or about 100% of their mean size). On those molecules ωB97M-V (7%) and CCSD(T) (5%) met our marks. The highest step of one atom's removal didn't predict the measured activation energies of eight whole etches of Si and SiO₂, and missed our mark. Three of those, all by halogens or their atoms, had a stage for which no path to a stable product was found, and the other five were off by 0.8 eV on average (about 80%). These checks, and any counts of repeated searches, are from calculations in our DFT code, another code. The quickest 26 of 28 steps that were searched afresh in both codes had the same sort of outcome, though in one a search found only a part of the path. Their r²SCAN+rVV10 barriers and other energies differed by a mean 0.018 eV (under 2%), and by at most 0.05 eV but for two reaction energies (0.13 and 0.28 eV), whose searches probably found different products. The other 2 weren't compared. RPBE has no dispersion term, so can put a state that dispersion binds, as it does a large adsorbed molecule, far too high. The methods' agreement is therefore also counted without it."}], "agreement": {"margin": 0.03, "all methods but RPBE and ωB97M-V on a cluster": {"on_each_pair's_order": {"agree": 1, "disagree": 0}}, "all methods": {"on_each_pair's_order": {"agree": 1, "disagree": 0}}, "HSE06-D3(BJ) against r²SCAN+rVV10": {"on_each_pair's_order": {"agree": 1, "disagree": 0}, "mean_difference": 0.2, "mean_absolute_difference_as_percent_of_the_mean_size": 12.8}, "rev-vdW-DF2 against r²SCAN+rVV10": {"on_each_pair's_order": {"agree": 1, "disagree": 0}, "mean_difference": -0.295, "mean_absolute_difference_as_percent_of_the_mean_size": 18.9}, "RPBE against r²SCAN+rVV10": {"on_each_pair's_order": {"agree": 1, "disagree": 0}, "mean_difference": 0.055, "mean_absolute_difference_as_percent_of_the_mean_size": 8.0}, "ωB97M-V on a cluster against r²SCAN+rVV10": {"on_each_pair's_order": {"agree": 1, "disagree": 0}, "mean_difference": 0.385, "mean_absolute_difference_as_percent_of_the_mean_size": 24.7}}}, {"quantity": "the largest rise on the whole way from the reactants to the products, any desorption included, in eV", "methods_and_checks": [{"for": ["0, (*Ge)(*GeF)₂GeF, bond to *GeF (a chain bond)", "1, (*Ge)(*GeF)GeF₂, bond to *GeF (a chain bond)"], "about": "Plane-wave PAW DFT on slabs in VASP 6.6.1, with no zero-point terms. A learned potential proposed the structures, r²SCAN+rVV10 converged them, and any other method is a single point on those. Where 17 saddles from the same search were set against experiments, mostly for small molecules on silicon and metals, r²SCAN+rVV10's energy from the gas was off by 0.38 eV on average (70% of their mean size), and too low in 16. Against seven measured activation energies of eliminations from silanes, halodisilanes and germanes in the gas, r²SCAN+rVV10 with zero-point terms was off by 0.18 eV on average (8%), and missed our mark on the changes between like reactions (0.28 eV off, or about 100% of their mean size). On those molecules ωB97M-V (7%) and CCSD(T) (5%) met our marks. The highest step of one atom's removal didn't predict the measured activation energies of eight whole etches of Si and SiO₂, and missed our mark. Three of those, all by halogens or their atoms, had a stage for which no path to a stable product was found, and the other five were off by 0.8 eV on average (about 80%). These checks, and any counts of repeated searches, are from calculations in our DFT code, another code. The quickest 26 of 28 steps that were searched afresh in both codes had the same sort of outcome, though in one a search found only a part of the path. Their r²SCAN+rVV10 barriers and other energies differed by a mean 0.018 eV (under 2%), and by at most 0.05 eV but for two reaction energies (0.13 and 0.28 eV), whose searches probably found different products. The other 2 weren't compared. RPBE has no dispersion term, so can put a state that dispersion binds, as it does a large adsorbed molecule, far too high. The methods' agreement is therefore also counted without it. A value “on a cluster” is a hybrid's on the slab, corrected to the named method on a cluster that is cut from it, and so isn't independent of that hybrid's."}, {"for": ["2, (*Ge)GeF₃, bond to *Ge (a back bond)"], "about": "Plane-wave PAW DFT on slabs in VASP 6.6.1, with no zero-point terms. A learned potential proposed the structures, r²SCAN+rVV10 converged them, and any other method is a single point on those. Where 17 saddles from the same search were set against experiments, mostly for small molecules on silicon and metals, r²SCAN+rVV10's energy from the gas was off by 0.38 eV on average (70% of their mean size), and too low in 16. Against seven measured activation energies of eliminations from silanes, halodisilanes and germanes in the gas, r²SCAN+rVV10 with zero-point terms was off by 0.18 eV on average (8%), and missed our mark on the changes between like reactions (0.28 eV off, or about 100% of their mean size). On those molecules ωB97M-V (7%) and CCSD(T) (5%) met our marks. The highest step of one atom's removal didn't predict the measured activation energies of eight whole etches of Si and SiO₂, and missed our mark. Three of those, all by halogens or their atoms, had a stage for which no path to a stable product was found, and the other five were off by 0.8 eV on average (about 80%). These checks, and any counts of repeated searches, are from calculations in our DFT code, another code. The quickest 26 of 28 steps that were searched afresh in both codes had the same sort of outcome, though in one a search found only a part of the path. Their r²SCAN+rVV10 barriers and other energies differed by a mean 0.018 eV (under 2%), and by at most 0.05 eV but for two reaction energies (0.13 and 0.28 eV), whose searches probably found different products. The other 2 weren't compared. RPBE has no dispersion term, so can put a state that dispersion binds, as it does a large adsorbed molecule, far too high. The methods' agreement is therefore also counted without it."}], "agreement": {"margin": 0.03, "all methods but RPBE and ωB97M-V on a cluster": {"on_each_pair's_order": {"agree": 1, "disagree": 0}}, "all methods": {"on_each_pair's_order": {"agree": 1, "disagree": 0}}, "HSE06-D3(BJ) against r²SCAN+rVV10": {"on_each_pair's_order": {"agree": 1, "disagree": 0}, "mean_difference": 0.2, "mean_absolute_difference_as_percent_of_the_mean_size": 12.8}, "rev-vdW-DF2 against r²SCAN+rVV10": {"on_each_pair's_order": {"agree": 1, "disagree": 0}, "mean_difference": -0.295, "mean_absolute_difference_as_percent_of_the_mean_size": 18.9}, "RPBE against r²SCAN+rVV10": {"on_each_pair's_order": {"agree": 1, "disagree": 0}, "mean_difference": 0.105, "mean_absolute_difference_as_percent_of_the_mean_size": 11.2}, "ωB97M-V on a cluster against r²SCAN+rVV10": {"on_each_pair's_order": {"agree": 1, "disagree": 0}, "mean_difference": 0.385, "mean_absolute_difference_as_percent_of_the_mean_size": 24.7}}}, {"quantity": "the saddle's energy from the gas, in eV", "methods_and_checks": [{"for": ["0, (*Ge)(*GeF)₂GeF, bond to *GeF (a chain bond)", "1, (*Ge)(*GeF)GeF₂, bond to *GeF (a chain bond)"], "about": "Plane-wave PAW DFT on slabs in VASP 6.6.1, with no zero-point terms. A learned potential proposed the structures, r²SCAN+rVV10 converged them, and any other method is a single point on those. Where 17 saddles from the same search were set against experiments, mostly for small molecules on silicon and metals, r²SCAN+rVV10's energy from the gas was off by 0.38 eV on average (70% of their mean size), and too low in 16. Against seven measured activation energies of eliminations from silanes, halodisilanes and germanes in the gas, r²SCAN+rVV10 with zero-point terms was off by 0.18 eV on average (8%), and missed our mark on the changes between like reactions (0.28 eV off, or about 100% of their mean size). On those molecules ωB97M-V (7%) and CCSD(T) (5%) met our marks. The highest step of one atom's removal didn't predict the measured activation energies of eight whole etches of Si and SiO₂, and missed our mark. Three of those, all by halogens or their atoms, had a stage for which no path to a stable product was found, and the other five were off by 0.8 eV on average (about 80%). These checks, and any counts of repeated searches, are from calculations in our DFT code, another code. The quickest 26 of 28 steps that were searched afresh in both codes had the same sort of outcome, though in one a search found only a part of the path. Their r²SCAN+rVV10 barriers and other energies differed by a mean 0.018 eV (under 2%), and by at most 0.05 eV but for two reaction energies (0.13 and 0.28 eV), whose searches probably found different products. The other 2 weren't compared. RPBE has no dispersion term, so can put a state that dispersion binds, as it does a large adsorbed molecule, far too high. The methods' agreement is therefore also counted without it. A value “on a cluster” is a hybrid's on the slab, corrected to the named method on a cluster that is cut from it, and so isn't independent of that hybrid's."}, {"for": ["2, (*Ge)GeF₃, bond to *Ge (a back bond)"], "about": "Plane-wave PAW DFT on slabs in VASP 6.6.1, with no zero-point terms. A learned potential proposed the structures, r²SCAN+rVV10 converged them, and any other method is a single point on those. Where 17 saddles from the same search were set against experiments, mostly for small molecules on silicon and metals, r²SCAN+rVV10's energy from the gas was off by 0.38 eV on average (70% of their mean size), and too low in 16. Against seven measured activation energies of eliminations from silanes, halodisilanes and germanes in the gas, r²SCAN+rVV10 with zero-point terms was off by 0.18 eV on average (8%), and missed our mark on the changes between like reactions (0.28 eV off, or about 100% of their mean size). On those molecules ωB97M-V (7%) and CCSD(T) (5%) met our marks. The highest step of one atom's removal didn't predict the measured activation energies of eight whole etches of Si and SiO₂, and missed our mark. Three of those, all by halogens or their atoms, had a stage for which no path to a stable product was found, and the other five were off by 0.8 eV on average (about 80%). These checks, and any counts of repeated searches, are from calculations in our DFT code, another code. The quickest 26 of 28 steps that were searched afresh in both codes had the same sort of outcome, though in one a search found only a part of the path. Their r²SCAN+rVV10 barriers and other energies differed by a mean 0.018 eV (under 2%), and by at most 0.05 eV but for two reaction energies (0.13 and 0.28 eV), whose searches probably found different products. The other 2 weren't compared. RPBE has no dispersion term, so can put a state that dispersion binds, as it does a large adsorbed molecule, far too high. The methods' agreement is therefore also counted without it."}], "agreement": {"margin": 0.03, "all methods but RPBE and ωB97M-V on a cluster": {"on_each_pair's_order": {"agree": 1, "disagree": 0}}, "all methods": {"on_each_pair's_order": {"agree": 1, "disagree": 0}}, "HSE06-D3(BJ) against r²SCAN+rVV10": {"on_each_pair's_order": {"agree": 1, "disagree": 0}, "mean_difference": 0.28, "mean_absolute_difference_as_percent_of_the_mean_size": 23.8}, "rev-vdW-DF2 against r²SCAN+rVV10": {"on_each_pair's_order": {"agree": 1, "disagree": 0}, "mean_difference": -0.23, "mean_absolute_difference_as_percent_of_the_mean_size": 19.6}, "RPBE against r²SCAN+rVV10": {"on_each_pair's_order": {"agree": 1, "disagree": 0}, "mean_difference": 0.505, "mean_absolute_difference_as_percent_of_the_mean_size": 43.0}, "ωB97M-V on a cluster against r²SCAN+rVV10": {"on_each_pair's_order": {"agree": 1, "disagree": 0}, "mean_difference": 0.44, "mean_absolute_difference_as_percent_of_the_mean_size": 37.4}}}, {"quantity": "the adsorption energy, in eV", "methods_and_checks": [{"for": ["0, (*Ge)(*GeF)₂GeF, bond to *GeF (a chain bond)", "1, (*Ge)(*GeF)GeF₂, bond to *GeF (a chain bond)"], "about": "Plane-wave PAW DFT on slabs in VASP 6.6.1, with no zero-point terms. A learned potential proposed the structures, r²SCAN+rVV10 converged them, and any other method is a single point on those. Where 17 saddles from the same search were set against experiments, mostly for small molecules on silicon and metals, r²SCAN+rVV10's energy from the gas was off by 0.38 eV on average (70% of their mean size), and too low in 16. Against seven measured activation energies of eliminations from silanes, halodisilanes and germanes in the gas, r²SCAN+rVV10 with zero-point terms was off by 0.18 eV on average (8%), and missed our mark on the changes between like reactions (0.28 eV off, or about 100% of their mean size). On those molecules ωB97M-V (7%) and CCSD(T) (5%) met our marks. The highest step of one atom's removal didn't predict the measured activation energies of eight whole etches of Si and SiO₂, and missed our mark. Three of those, all by halogens or their atoms, had a stage for which no path to a stable product was found, and the other five were off by 0.8 eV on average (about 80%). These checks, and any counts of repeated searches, are from calculations in our DFT code, another code. The quickest 26 of 28 steps that were searched afresh in both codes had the same sort of outcome, though in one a search found only a part of the path. Their r²SCAN+rVV10 barriers and other energies differed by a mean 0.018 eV (under 2%), and by at most 0.05 eV but for two reaction energies (0.13 and 0.28 eV), whose searches probably found different products. The other 2 weren't compared. RPBE has no dispersion term, so can put a state that dispersion binds, as it does a large adsorbed molecule, far too high. The methods' agreement is therefore also counted without it. A value “on a cluster” is a hybrid's on the slab, corrected to the named method on a cluster that is cut from it, and so isn't independent of that hybrid's."}, {"for": ["2, (*Ge)GeF₃, bond to *Ge (a back bond)"], "about": "Plane-wave PAW DFT on slabs in VASP 6.6.1, with no zero-point terms. A learned potential proposed the structures, r²SCAN+rVV10 converged them, and any other method is a single point on those. Where 17 saddles from the same search were set against experiments, mostly for small molecules on silicon and metals, r²SCAN+rVV10's energy from the gas was off by 0.38 eV on average (70% of their mean size), and too low in 16. Against seven measured activation energies of eliminations from silanes, halodisilanes and germanes in the gas, r²SCAN+rVV10 with zero-point terms was off by 0.18 eV on average (8%), and missed our mark on the changes between like reactions (0.28 eV off, or about 100% of their mean size). On those molecules ωB97M-V (7%) and CCSD(T) (5%) met our marks. The highest step of one atom's removal didn't predict the measured activation energies of eight whole etches of Si and SiO₂, and missed our mark. Three of those, all by halogens or their atoms, had a stage for which no path to a stable product was found, and the other five were off by 0.8 eV on average (about 80%). These checks, and any counts of repeated searches, are from calculations in our DFT code, another code. The quickest 26 of 28 steps that were searched afresh in both codes had the same sort of outcome, though in one a search found only a part of the path. Their r²SCAN+rVV10 barriers and other energies differed by a mean 0.018 eV (under 2%), and by at most 0.05 eV but for two reaction energies (0.13 and 0.28 eV), whose searches probably found different products. The other 2 weren't compared. RPBE has no dispersion term, so can put a state that dispersion binds, as it does a large adsorbed molecule, far too high. The methods' agreement is therefore also counted without it."}], "agreement": {"margin": 0.03, "all methods but RPBE and ωB97M-V on a cluster": {"on_each_pair's_order": {"agree": 2, "disagree": 0, "too_close_to_tell": 1}}, "all methods": {"on_each_pair's_order": {"agree": 2, "disagree": 0, "too_close_to_tell": 1}}, "HSE06-D3(BJ) against r²SCAN+rVV10": {"on_each_pair's_order": {"agree": 2, "disagree": 0, "too_close_to_tell": 1}, "mean_difference": 0.0733, "mean_absolute_difference_as_percent_of_the_mean_size": 19.1}, "rev-vdW-DF2 against r²SCAN+rVV10": {"on_each_pair's_order": {"agree": 2, "disagree": 0, "too_close_to_tell": 1}, "mean_difference": 0.0533, "mean_absolute_difference_as_percent_of_the_mean_size": 13.9}, "RPBE against r²SCAN+rVV10": {"on_each_pair's_order": {"agree": 2, "disagree": 0, "too_close_to_tell": 1}, "mean_difference": 0.443, "mean_absolute_difference_as_percent_of_the_mean_size": 115.7}, "ωB97M-V on a cluster against r²SCAN+rVV10": {"on_each_pair's_order": {"agree": 1, "disagree": 0}, "mean_difference": 0.04, "mean_absolute_difference_as_percent_of_the_mean_size": 10.7}}}, {"quantity": "the reaction energy, in eV"}]}